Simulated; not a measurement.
{"formula": "FeSi", "space_group": "P2_13", "property": "the optical frequencies, with the atoms that move in each", "method": {"name": "lattice dynamics at Γ, starting from the crystal as relaxed in MS2", "program": "VASP 6.6.1", "run_in": "MS2", "as_run": ["VASP calculated the vibrations at Γ from displacements in MS2, for the relaxed crystal."], "in_general": "The harmonic frequencies at the zone centre of the primitive cell are calculated in the ground state's own method and magnetic order, for a metal or an insulator. They leave out the longitudinal shift, anharmonicity and the rest of the zone, so they can't show that a crystal is stable. Against 15 or more crystals' measurements, r²SCAN's and HSE06's highest frequency was typically 2 or 3% off, more if soft. Our DFT code gives the force constants, or VASP the forces on displaced atoms, from which our own scripts take them. The scripts impose the crystal's symmetry and the acoustic sum rule, and find the modes."}, "notes": ["VASP calculated the vibrations at Γ from displacements in MS2, for the relaxed crystal."], "values": {"lowest_optical_vibration_at_Γ_in_cm⁻¹": 242, "highest_vibration_at_Γ_without_the_longitudinal_shift_in_cm⁻¹": 489}, "structure": {"cell": {"a": 4.399}, "sites": [["Fe", "4a", 0.1122, 0.1122, 0.1122], ["Si", "4a", 0.4083, 0.4083, 0.4083]], "relaxed_in": "MS2", "starting_structure": "a calculated one from the Materials Project"}, "notes_on_the_results": {"notes": ["Optical vibrations at Γ in cm⁻¹, each with the element that has the largest share of its kinetic energy: 242 (×2, 56% Fe), 269 (98% Fe), 282 (×3, 61% Fe), 320 (×3, 73% Fe), 366 (×2, 56% Si), 368 (×3, 51% Fe), 388 (×3, 70% Si), 419 (98% Si), 489 (×3, 82% Si). In a polar crystal these are the transverse frequencies.", "Each element's frequency in cm⁻¹, if one of its atoms moved in every primitive cell, all in step, with the other atoms held, as a root mean square over sites and directions: Fe 303 and Si 371. The root mean square of all the frequencies at Γ, with the three acoustic ones as zero, is 339 cm⁻¹."]}, "run_times": {"this_calculation": ["VASP, MS2 forces in one displaced cell for Γ phonons, 4 runs (8 atoms, 432 k-points): 4.4 to 6.7 min each on 16 vCPUs (AMD EPYC), summing to 24 min."]}}